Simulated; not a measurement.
{"formula": "CaIn2P2", "space_group": "R-3m", "property": "dielectric response", "method": {"name": "r²SCAN perturbation theory for the field, and r²SCAN+rVV10 finite displacements for the vibrations, at 0 K", "program": "dft", "known_error": "In our tests against measurements, in r²SCAN, electronic permittivities of main-group and closed-shell compounds were typically 4% too high (65 crystals), and static ones under 20 were 4% off (85, mostly measured at room temperature)."}, "notes": ["In our tests on crystals that have gaps under 1.5 eV and no Pb or Bi, the electronic permittivity was up to 40% off.", "The indices and the reflectance, at normal incidence, hold well below the gap and above the vibrations, and the polarisability is by Clausius and Mossotti's relation. A single permittivity is a mean over directions, and the single index and the reflectance follow from the mean electronic permittivity. The principal indices are listed lowest first, and the birefringence is their spread.", "Tensors have x along a and y in the plane of a and b, and a Born tensor is that of the atom at its site's listed position, with a row for each direction of the field.", "The listed frequencies are harmonic, at Γ and transverse, with each degenerate set given once. Stability away from Γ wasn't calculated."], "caution": "Some of these results are doubtful; see the notes after them.", "values": {"static_permittivity": 16.9, "electronic_permittivity": 10.1, "ionic_permittivity": 6.75, "refractive_index": 3.18, "principal_refractive_indices": [3.128, 3.128, 3.293], "birefringence": 0.165, "reflectance_below_the_gap": 0.272, "electronic_polarisability_Å3_per_formula_unit": 22.1, "static_permittivity_tensor": [[15.8, 0, 0], [0, 15.8, 0], [0, 0, 19.1]], "electronic_permittivity_tensor": [[9.79, 0, 0], [0, 9.79, 0], [0, 0, 10.8]], "born_charges_e": [{"site": "Ca", "mean": 2.77, "tensor": [[2.33, 0, 0], [0, 2.33, 0], [0, 0, 3.65]]}, {"site": "In", "mean": 2.06, "tensor": [[2.34, 0, 0], [0, 2.34, 0], [0, 0, 1.49]]}, {"site": "P", "mean": -3.44, "tensor": [[-3.5, 0, 0], [0, -3.5, 0], [0, 0, -3.32]]}], "infrared_active_frequencies_cm-1": [140, 208, 230, 264], "permittivity_that_each_adds": [0.08, 0.09, 2.67, 3.91], "other_optical_frequencies_cm-1": [66, 165, 264, 289], "highest_polar_longitudinal_frequency_cm-1": 334}, "structure": {"cell": {"a": 4.037, "c": 26.088}, "sites": [["Ca", "3a", 0, 0, 0], ["In", "6c", 0, 0, 0.4468], ["P", "6c", 0, 0, 0.265]], "relaxed_in": "r²SCAN+rVV10", "starting_structure": "a calculated one from the Alexandria database"}, "ground_state": {"method": "r²SCAN+rVV10", "program": "dft", "energy_above_hull_meV_per_atom": 0, "magnetic_order": "none"}, "notes_on_the_results": {"notes": ["The least direct gap is only 1.02 eV in r²SCAN+rVV10, whose gaps are usually too narrow, so the electronic permittivity and the figures that grow with it may be too large. In our tests r²SCAN's ε∞ was 7% above measurement in GaAs, but 29% in Cu₂O, whose band edge has d states.", "Of the 6.75 that the ions add to the mean permittivity, 3.91 comes from the vibration at 264 cm⁻¹ (kinetic energy 80% P and 12% In) and 2.67 from that at 230 cm⁻¹ (75% P and 18% Ca). The polar vibrations' mean frequency, weighted by what each adds and taken over inverse squares, is 247 cm⁻¹.", "The lowest optical vibration's kinetic energy is 89% In and 11% P, and the highest one's 79% P and 21% In.", "The structure's symmetry forbids piezoelectricity.", "The remaining notes are on the crystal's structure and ground state.", "At its size, the gap in r²SCAN+rVV10 is typically 20 to 40% too narrow, by our tests, and can be under half the real one."]}, "run_times": {"this_property": ["r²SCAN+rVV10 finite-difference Γ-point phonons with their ground state (5 atoms, 242 k-points): 22 s on 16 vCPUs (Intel Xeon).", "r²SCAN DFPT permittivity and Born charges with their ground state (5 atoms, 242 k-points, 512-point k-mesh for the density and further k-points of its own for the field's response): 27 s on 16 vCPUs (AMD EPYC).", "Together these used 13 vCPU-minutes."]}}